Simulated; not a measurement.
{"subject": "Segregation of O as an interstitial to the (11-21) twin boundary of TaN (WC type)", "series": ["Guests as interstitials at the (11-21) twin boundary of TaN (WC type), in which the guest changes", "O as an interstitial at the grain boundaries of TaN (WC type), in which the boundary changes"], "method": "Plane-wave PAW r²SCAN, at a cutoff of 540 eV, with no spin–orbit coupling, zero-point energy or entropy. The periodic cell has 176 sites and one guest for every 0.66 nm² of the boundary, 8.2 Å from its images. Its size is fixed, and its second boundary, whose atoms are held, is 14.7 Å away. The learned potential PET-MAD proposed forms at the boundary from 78 starts. r²SCAN relaxed 6 of those forms, mostly the likeliest to be lowest. The perfect crystal, in a cell of 128 sites, was searched likewise. Throughout, the perfect crystal included, the guest is an added atom. It may prefer another sort of site, which isn't compared here. A guest beside a vacancy wasn't tried, and a large one may lie lower there. Relaxations ran to 0.015 eV/Å, looser than the program's default, on 6 k-points with a Gaussian smearing of 0.25 eV. Each energy is a single point on 31 k-points, at a smearing of 0.15 eV, with a search for lower electronic states, extrapolated to no smearing. In those the program solves a few k-points and interpolates to the rest, which isn't its default, and the search's trials take a coarser mesh. The other cells' meshes are about as dense. The other methods are such single points on r²SCAN's lowest structures, scaled to their own volume of TaN: PBEsol (510 eV, lengths × 0.9954) and RPBE (510 eV, lengths × 1.0098). Neighbours are an element's atoms up to 1.25 times as far as its nearest. A segregation energy is a form's energy less that of the guest's lowest form in the perfect crystal, so a negative one means that the boundary binds it. Whether the guest would dissolve or precipitate isn't tested.", "known_errors": "In our tests on 6 cases in conducting compounds, twice the area moved the lowest segregation energy by 0.03 eV on average (3% of the mean size, and at most 0.05 eV), and the change in the work of separation by 0.02 eV on average (2% of the mean size, and at most 0.03 eV). Harder searches on other potentials found a form over 0.05 eV lower, in the bulk or at the boundary, in 1 of 20 random cases, and on the faces in 1 of 20. The wider cells were of NiAl, RuAl and TiN, the searches were in those, ZrN and TaN, and neither had a silicide or an antisite. An added guest in a conducting compound has many forms. ", "lab_check": "Too few measurements could be compared to pass or fail our segregation energies in conducting compounds. Against the only one, a loosely measured free energy in NiAl, r²SCAN bound the guest too strongly, by 438% of the measured size.", "clean_boundary": {"method": "r²SCAN", "crystal": "WC type", "disorientation_deg": 78.97, "energy_J_m2": 2.446, "excess_volume_A": 0.28, "work_of_separation_J_m2": 4.79, "roomiest_hole_radius_A": 1.85, "roomiest_hole_radius_in_the_bulk_A": 1.84, "repeat_in_coincidence_cells": 1, "found_by": "A search of 649 trials on interatomic potentials, ranked by the learned PET-MAD, varied the grains' slide, the boundary's number of atoms and its repeat, at the crystal's composition. r²SCAN relaxed the lowest candidates, and this is the lowest of those that ended soundly, or the simplest that ties with it."}, "in_the_perfect_crystal": [{"form": "interstitial", "r²SCAN": {"nearest_site_of_the_clean_cell_A": 1.7, "guest_to_neighbours_A": {"Ta": [1.86, 1.86, 1.86], "N": [2.35, 2.35, 2.35, 2.35, 2.35, 2.35]}, "guest_Voronoi_volume_A3": 8.2, "largest_move_of_the_host_A": 0.16, "guest_Bader_charge_e": -1.19}}], "at_the_boundary": [{"form": "interstitial, 0.7 Å from the plane", "such_places_per_nm2": 12.15, "r²SCAN": {"nearest_site_of_the_clean_cell_A": 1.43, "guest_to_neighbours_A": {"Ta": [1.89, 1.9, 1.95], "N": [2.25, 2.44, 2.5, 2.65, 2.69, 2.8]}, "guest_Voronoi_volume_A3": 9.8, "largest_move_of_the_host_A": 0.74, "guest_Bader_charge_e": -1.22, "segregation_energy_eV": -1.24}}, {"form": "on a site of N, whose atom it has pushed into a hole, 1.5 Å from the plane", "such_places_per_nm2": 12.15, "r²SCAN": {"site_without_the_guest": {"neighbours": "5 Ta at a mean 2.20 Å and 8 N at a mean 2.96 Å", "Voronoi_volume_A3": 11.6}, "guest_off_that_site_A": 0.41, "guest_to_neighbours_A": {"Ta": [2.02, 2.09, 2.14, 2.28], "N": [2.22, 2.63, 2.7]}, "guest_Voronoi_volume_A3": 11.3, "largest_move_of_the_host_but_for_the_pushed_atom_A": 0.65, "guest_Bader_charge_e": -1.28, "segregation_energy_eV": -0.5}}, {"form": "interstitial, 3.4 Å from the plane", "such_places_per_nm2": 12.15, "r²SCAN": {"nearest_site_of_the_clean_cell_A": 1.65, "guest_to_neighbours_A": {"Ta": [1.87, 1.87, 1.87], "N": [2.33, 2.33, 2.34, 2.38, 2.39, 2.4]}, "guest_Voronoi_volume_A3": 8.3, "largest_move_of_the_host_A": 0.27, "guest_Bader_charge_e": -1.19, "segregation_energy_eV": -0.2}}, {"form": "interstitial, 1.9 Å from the plane", "such_places_per_nm2": 12.15, "r²SCAN": {"nearest_site_of_the_clean_cell_A": 1.44, "guest_to_neighbours_A": {"Ta": [1.9, 1.91, 1.92], "N": [2.33, 2.38, 2.39, 2.41, 2.42, 2.58]}, "guest_Voronoi_volume_A3": 9.0, "largest_move_of_the_host_A": 0.65, "guest_Bader_charge_e": -1.21, "segregation_energy_eV": -0.11}}], "lowest_form": {"segregation_energy_eV": {"r²SCAN": -1.24, "PBEsol": -1.36, "RPBE": -1.34}, "agreement": "The methods agree on the sign. In r²SCAN, PBEsol and RPBE the boundary binds the guest. They span 0.12 eV, or 9% of the largest."}, "cohesion": {"method": "The cell is parted at a weak cut, though not the weakest, by 13 Å of vacuum, with a dipole correction, and relaxed. The change in the work of separation is the guest's energy on the faces less that in its lowest form at the boundary (Rice and Wang's measure), so a positive one strengthens it and a negative one embrittles it. This is ideal brittle parting, with no plasticity, and it matters only as far as the guest gathers there. r²SCAN relaxed 2 of the potential's forms on the faces.", "lab_check": "Too few measurements could be compared to pass or fail our changes to cohesion in conducting compounds. r²SCAN had the right sign for 0 of 2 guests that mechanical tests find to strengthen NiAl's boundaries, or for 2 of 2 with the guest left where the cut finds it. No other compound was checked.", "doubts": ["Some of these results are doubtful; see the notes after them."], "with_the_guest_in_its_lowest_form_on_or_just_under_either_face": {"form": "added, 0.6 Å beyond the outermost plane of a face that ends in Ta", "r²SCAN": {"guest_to_neighbours_A": {"Ta": [2.07, 2.08, 2.19], "N": [2.73, 2.85, 2.87, 2.92]}, "largest_move_of_the_host_A": 0.12, "guest_Bader_charge_e": -1.28, "change_in_work_function_eV": 0.06, "segregation_energy_eV": -5.59}, "change_in_work_of_separation_eV_per_guest": {"r²SCAN": -4.35, "PBEsol": -4.3, "RPBE": -4.07}, "at_this_coverage": {"r²SCAN": {"J_m2": -1.06, "percent_of_the_clean_work": -22.1}}, "agreement": "The methods agree on the sign. In r²SCAN, PBEsol and RPBE it lowers the work of this parting, which may not be the easiest. They span 0.28 eV, or 6% of the largest."}, "with_the_guest_left_where_that_cut_finds_it": {"form": "added, 2.0 Å beyond the outermost plane of a face that ends in Ta", "r²SCAN": {"guest_to_neighbours_A": {"Ta": [1.74]}, "largest_move_of_the_host_A": 0.26, "guest_Bader_charge_e": -1.05, "change_in_work_function_eV": 1.08, "segregation_energy_eV": -4.4}, "change_in_work_of_separation_eV_per_guest": {"r²SCAN": -3.16, "PBEsol": -3.12, "RPBE": -3.35}, "at_this_coverage": {"r²SCAN": {"J_m2": -0.77, "percent_of_the_clean_work": -16.1}}, "agreement": "The methods agree on the sign. In r²SCAN, PBEsol and RPBE it lowers the work of this parting, which isn't the easiest. They span 0.23 eV, or 7% of the largest."}, "notes_on_the_results": {"doubts": ["In r²SCAN, on the faces, the cell without the guest is magnetic, which may be an artefact."]}}, "structure": {"about": "The lowest form at the boundary, relaxed in r²SCAN, in Å, from the guest outwards. The boundary is normal to z.", "cell": [[5.086, 6.474, 0.0], [-5.086, 6.474, 0.0], [0.0, 0.0, 29.35]], "atoms": "O 0.00 0.00 0.00; Ta -0.78 0.30 -1.69; Ta 1.71 0.77 -0.27; Ta -1.16 -0.48 1.49; N 0.40 -1.98 0.99; N 0.53 0.88 2.22; N 0.19 2.31 -0.94; N -2.30 -1.05 -0.79; N -2.03 1.54 0.87; N 0.14 -1.62 -2.28; N 2.89 -0.98 -0.71; Ta 1.34 -1.12 2.71; Ta -1.13 -3.08 0.19; Ta 1.83 -0.42 -2.86; Ta 1.39 2.82 1.50; Ta -1.17 3.41 0.15; N 0.13 0.89 -3.53; N 3.14 1.59 0.96; Ta -1.17 2.11 2.77; Ta -3.68 0.17 0.16; N -2.41 1.61 -2.29; N 2.64 1.55 -2.13; Ta 1.76 -2.97 -1.53; N -2.04 -2.39 2.14; N -2.02 0.16 3.42; Ta -0.73 2.88 -2.85; Ta 3.88 -0.44 1.38; Ta 1.36 -3.73 1.46; Ta 1.76 3.57 -1.54; Ta -3.25 -0.39 -2.84; Ta -0.71 -1.09 -4.17; N 0.32 -4.31 -0.71; N 3.04 -2.38 2.08; Ta 1.36 1.46 4.08; N 3.04 0.16 3.41; Ta -1.19 -1.78 4.08; Ta -0.72 -3.64 -2.77; N 0.52 -3.08 3.45; Ta 4.39 0.20 -1.58; N 0.51 -0.50 4.72; Ta -3.74 -1.12 2.77; N -2.41 -2.37 -3.47; N 0.49 3.41 3.44; N 0.50 4.77 0.86; N 2.67 -2.36 -3.48; Ta 1.83 2.16 -4.13; Ta -1.17 -4.36 2.80; N 0.14 4.85 -2.30; N -2.41 0.22 -4.82; N 2.68 0.22 -4.80; Ta -1.19 0.79 5.38; N 0.13 -3.03 -4.80; Ta -3.26 2.17 -4.15; Ta -3.72 1.45 4.08; Ta -0.71 1.50 -5.46; N -2.03 2.75 4.72; N 0.14 3.45 -4.81; Ta 1.83 -1.74 -5.46; Ta 1.36 -2.44 5.37; N 0.52 -5.66 2.11; N 0.14 -0.45 -6.11; Ta -1.20 4.70 4.05; N -2.03 -3.73 4.74; N 0.50 2.08 6.03; N -2.04 -1.16 6.03; N 0.13 -5.58 -3.49; Ta -3.25 -1.74 -5.45; N -4.58 -0.50 4.72; Ta 3.90 0.79 5.38; Ta 1.35 0.12 6.68; N 3.05 -1.16 6.02; Ta 1.35 4.03 5.38; Ta -0.70 5.40 -4.17; Ta 1.84 0.83 -6.75; N -2.41 2.78 -6.11; Ta -0.71 -2.41 -6.76; N 2.68 2.78 -6.10; Ta -0.71 -4.97 -5.44; Ta -1.19 -3.11 6.68; N 0.51 -4.40 6.03; Ta -3.25 0.83 -6.76; Ta -1.19 3.36 6.68; N 0.51 -1.82 7.33; Ta -3.73 0.13 6.68; N 0.14 2.11 -7.41; N -2.04 1.42 7.33; N -2.40 -1.13 -7.41; Ta -0.71 4.06 -6.76; N 2.68 -1.13 -7.41; N 3.05 1.41 7.33; Ta -1.19 -0.54 7.98; Ta -0.71 0.16 -8.06; Ta 1.35 2.70 7.98; N 0.14 6.02 -6.11; N 0.14 -4.36 -7.41; N 0.50 0.75 8.63; N 0.50 4.65 7.33; Ta 1.84 -3.08 -8.06; Ta 3.90 -0.54 7.98; N 0.14 -1.79 -8.71; Ta 1.35 -3.77 7.98; Ta 1.84 3.39 -8.06; N -2.40 1.44 -8.71; Ta 4.38 0.16 -8.06; N -2.04 -2.49 8.63; N 2.69 1.44 -8.71; Ta 1.35 -1.20 9.29; N 3.05 -2.49 8.63; Ta 1.84 -0.51 -9.36; Ta -1.19 2.04 9.29; Ta -0.70 2.73 -9.36; N 0.14 4.68 -8.71; Ta -3.25 -0.51 -9.36; N 0.14 0.77 -10.02; Ta -3.74 -1.20 9.29; Ta -0.71 -3.75 -9.36; N -2.04 0.09 9.93; Ta -1.19 -4.44 9.29; N 0.50 -5.73 8.63; N 3.05 0.09 9.93; N 0.51 -3.15 9.93; N 0.51 3.32 9.93; N -2.40 -2.47 -10.01; N 2.69 -2.47 -10.01; Ta -0.70 -1.18 -10.67; Ta 1.35 1.38 10.58; Ta -1.20 -1.86 10.59; Ta 1.84 2.06 -10.67; N 0.51 -0.58 11.25; Ta -3.74 1.38 10.58; Ta -3.25 2.06 -10.67; N 0.14 -5.71 -10.01; N -2.40 0.10 -11.31; Ta -1.20 4.62 10.58; N 2.68 0.10 -11.31; N -2.03 2.66 11.25; N 0.14 -3.14 -11.31; N 0.14 3.34 -11.31; Ta -0.70 5.29 -10.67; Ta -1.19 0.70 11.92; N -2.03 -3.82 11.25; Ta -0.70 1.39 -11.97; N -4.58 -0.58 11.25; Ta 1.84 -1.84 -11.97; Ta 1.35 -2.53 11.92; Ta -3.24 -1.84 -11.97; Ta 3.90 0.70 11.92; Ta 1.35 3.94 11.92; N 0.51 1.95 12.46; N 0.14 -0.57 -12.63; N -2.03 -1.29 12.46; N 3.05 -1.29 12.46; Ta -0.70 -5.08 -11.97; N -2.41 2.67 -12.63; N 2.68 2.67 -12.63; Ta 1.40 0.05 13.15; N 0.51 -4.53 12.46; Ta 1.84 0.71 -13.30; Ta -0.71 -2.53 -13.30; Ta -1.14 -3.19 13.15; Ta -1.14 3.29 13.15; Ta -3.68 0.05 13.15; Ta -3.25 0.71 -13.30; Ta -0.71 3.95 -13.30; N 0.14 5.90 -12.63; N 0.14 1.95 -13.84; N -2.40 -1.29 -13.84; N 0.32 -1.91 13.98; N 2.68 -1.29 -13.84; N -2.22 1.32 13.98; N 2.87 1.32 13.98; Ta -0.76 0.05 -14.53; N 0.14 -4.53 -13.84; N 0.32 4.56 13.98; Ta 1.79 -3.19 -14.53; Ta 1.79 3.29 -14.53; Ta 4.33 0.05 -14.53"}, "run_times": ["relaxations with the learned potential PET-MAD, which propose the guest's sites, 4 runs (128 to 176 atoms): 204 to 631 s each on 16 vCPUs (AMD EPYC).", "r²SCAN relaxation, 2 runs (128 to 129 atoms): 329 to 391 s each on 8 vCPUs (AMD EPYC, Intel Xeon).", "r²SCAN single point, with a search for lower electronic states, in the DFT code, 7 runs (128 to 177 atoms): 545 to 2,089 s each on 16 vCPUs (AMD EPYC, Intel Xeon).", "PBEsol stresses of the perfect crystal, for its lattice, in the DFT code (2 atoms): 7 s on 16 vCPUs (AMD EPYC).", "PBEsol single point, with a search for lower electronic states, in the DFT code, 2 runs (128 to 129 atoms): 364 to 375 s each on 16 vCPUs (AMD EPYC, Intel Xeon).", "RPBE stresses of the perfect crystal, for its lattice, in the DFT code (2 atoms): 10 s on 16 vCPUs (AMD EPYC).", "RPBE single point, with a search for lower electronic states, in the DFT code, 2 runs (128 to 129 atoms): 362 to 957 s each on 16 vCPUs (AMD EPYC, Intel Xeon).", "r²SCAN relaxation, in which at least one calculation stopped for want of memory, 11 runs: 264 to 935 s each on 8 vCPUs (AMD EPYC, AMD EPYC 9755, Intel Xeon).", "r²SCAN relaxation, 9 runs (176 to 177 atoms): 577 to 1,760 s each on 16 vCPUs (AMD EPYC, Intel Xeon).", "r²SCAN relaxation, 6 runs (176 to 177 atoms): 20 to 155 s each on one H100.", "PBEsol single point, with a search for lower electronic states, in the DFT code, 5 runs (176 to 177 atoms): 31 to 83 s each on one H100.", "RPBE single point, with a search for lower electronic states, in the DFT code, 5 runs (176 to 177 atoms): 32 to 128 s each on one H100.", "r²SCAN single point, with a search for lower electronic states, in the DFT code, 3 runs (176 to 177 atoms): 279 to 337 s each on one H100."]}